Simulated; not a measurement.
{"fragment": "CoH(PF3)2", "formula": "CoP2HF6", "face": "CoSi(100)", "about": "Part of a network of reactions for the thermal atomic layer deposition of CoSi on itself. The slab was cut from the crystal at rev-vdW-DF2's lattice (a = 4.419 Å), and is 7.5 Å thick, with its lowest 50% of atoms held and Co and Si outermost. In rev-vdW-DF2 it had the lowest surface energy, by only 1 to 3%, of 29 endings of 6 low-index faces that aren't polar, each in its smallest cell, at chemical potentials midway between those of the film's equilibria with its two neighbouring solids. In rev-vdW-DF2's tests of this slab with Cl, CO and an adatom, a finer k-mesh than the energies' moved an energy of adsorption by up to 0.008 eV (0.5%), a wider cell (where the site was the same) by 0.005 eV (0.3%), and more held layers by 0.01 eV (0.7%), where the percentages are of those energies' mean size. The clean slab has no moment in rev-vdW-DF2, but r²SCAN+rVV10 has a magnetic state that is 20 meV an atom lower, which isn't used.", "method": "Plane-wave PAW DFT. rev-vdW-DF2 made the structures and vibrations, from starts that learned potentials proposed, and r²SCAN+rVV10, optB88-vdW and RPBE are single points on those structures. optB88-vdW is close kin to rev-vdW-DF2, so their agreement shows little, and RPBE has no dispersion, so it binds large fragments too weakly. A star marks what is adsorbed. Each fragment is alone in its cell on a clean face, where a film that grows is crowded and rough. Energies are electronic, with no zero-point energy unless they say so. The slab is Co48Si48, with its lowest 48 atoms held, in a cell of 1.17 nm² by 25 Å, with a dipole correction. Its k-mesh is 2×2 shifted for structures and 3×3 for energies, which are extrapolated from a Gaussian smearing of 0.2 eV. Each energy had a search for lower electronic states. rev-vdW-DF2's also tested for a magnet, and the other methods have spin only where it found one. Free molecules and solids were relaxed in rev-vdW-DF2 too, in cells and meshes of their own, and each method has one cutoff for them and the slab. Atoms count as bonded within 1.22 times the sum of their covalent radii plus 0.1 Å, and hollows of different stacking aren't told apart. Wavenumbers are with the slab held still, so by the reduced mass the stretch of a bond to one of its atoms is too low, by up to about half where that atom is much the lighter.", "search": "The learned potential PET-MAD relaxed 112 starts, which were made by docking it at random sites. It then tried 96 changes to the lowest. Another learned potential relaxed 144 more starts. DFT relaxed 4 of the proposed structures.", "known_errors": ["Against 9 binding energies of H, O and small molecules on Ru, Rh and Ir, derived from measurements, the mean absolute error was 0.33 eV (29% of the mean size) in rev-vdW-DF2, 0.49 (43%) in r²SCAN+rVV10, 0.33 (29%) in optB88-vdW and 0.29 (25%) in RPBE. In rev-vdW-DF2, all of them were too strong. RPBE's error is mostly that of NH₃ and two alkanes, which it binds too weakly or not at all. In rev-vdW-DF2, 7 differences between them of over 0.2 eV (0.61 on average) were 25% off, and 100% had the right sign. So rev-vdW-DF2 missed our pass mark (0.2 eV and 25%, with differences under 50% off and 85% right in sign). Trends between faces are barely tested. No measured case had a halogen, a precursor or a large ligand, or was on Mo or a compound.", "In all 26 whole reactions that were checked against tabulated enthalpies (of metal halides, carbonyls and RuO₄), all four methods put the way from the gaseous precursor to the film too far uphill, by a mean 1.6 to 1.9 eV a molecule (47% to 57% of the mean size). Their spread doesn't show this error, and how it's shared among the steps is unknown.", "A random 75 early fragments were searched again, about three times as hard and from another seed. In rev-vdW-DF2 that found a state over 0.1 eV lower (3% of a mean formation energy) in 6 of them, by at most 0.8 eV. The larger ones among them had had about 50 to 65 starts on PET-MAD, where later ones have 112."], "first_starts_that_became_something_else_on_PET-MAD": {"CoH(PF2)(PF3)* + F*": 21, "CoH(PF3)* + PF3*": 12, "CoH(PF2)2F* + F*": 3, "CoH(PF)(PF3)* + 2 F*": 3, "others": 8}, "formation_energy_eV": {"reaction": "Co(solid) + 6 HF(g) + 2 PH3(g) → CoH(PF3)2* + 5.5 H2(g)", "rev-vdW-DF2": -5.79, "r²SCAN+rVV10": -6.31, "optB88-vdW": -6.05, "RPBE": -3.67, "range": "2.64 eV, 48% of their mean size (0.52 eV without RPBE)", "signs": "agree"}, "in_rev-vdW-DF2": {"bonded": "Co to 3 Co and 2 Si; H to 1 Co", "bonds_to_the_slab_Å": {"Co1–Si(s)": [2.25, 2.32], "Co1–Co(s)": [2.64, 2.71, 2.75], "H10–Co(s)": [1.68]}, "own_bonds_Å": {"Co1–P3": 2.06, "F2–P3": 1.6, "P3–F4": 1.59, "P3–F5": 1.59, "Co1–P7": 2.08, "F6–P7": 1.58, "P7–F8": 1.61, "P7–F9": 1.58, "Co1–H10": 1.66}, "bader_charge_e": -0.56, "bader_charges_e": {"Co1": -0.12, "F2": -0.8, "P3": 2.28, "F4": -0.79, "F5": -0.81, "F6": -0.79, "P7": 2.31, "F8": -0.81, "F9": -0.79}, "work_function_eV": {"clean": 4.79, "with_it": 5.29}, "d_band_centre_of_the_bonded_atoms_when_clean_eV": -1.15, "largest_move_of_a_slab_atom_Å": 0.16, "wavenumbers_cm-1": "31 37 47 54 59 86 102 129 148 181 191 216 266 315 327 337 349 369 374 490 497 504 707 765 779 790 823 839 1183 1223", "poses_and_their_eV_above_it_on_the_structures_mesh": [["Co to 3 Co and 2 Si; H to 1 Co", 0.0], ["Co to 3 Co and 2 Si; H to 1 Co", 0.09], ["Co to 3 Co and 2 Si; P to 1 Co; H to 1 Co", 0.2]], "structure_Å": "Co1 0.00 0.00 1.30; F2 2.76 0.93 2.70; P3 1.56 -0.13 2.63; F4 1.17 0.01 4.17; F5 2.43 -1.45 2.81; F6 -1.87 -0.35 3.80; P7 -1.45 0.63 2.64; F8 -2.96 1.07 2.26; F9 -1.15 1.91 3.53; H10 -0.39 -1.60 1.49; Co(s) -1.44 0.19 -0.91; Si(s) 0.72 -0.77 -0.76; Si(s) 0.14 1.90 0.10; Co(s) 2.29 0.74 0.04; Co(s) -0.79 -2.29 0.02"}, "run_times": ["a search for a fragment's poses with the learned potential PET-MAD (106 atoms): 1,039 s on 16 vCPUs (AMD EPYC).", "relaxations with a learned potential, and not DFT (106 atoms): 41 s on one shared H100.", "rev-vdW-DF2 relaxation of a slab, 5 runs (96 to 106 atoms): 26 to 608 s each on 16 vCPUs (AMD EPYC, Intel Xeon).", "rev-vdW-DF2 single point on a slab, with a search for lower electronic states, 3 runs (96 to 106 atoms): 18 to 1,485 s each on 16 vCPUs (AMD EPYC, Intel Xeon).", "r²SCAN+rVV10 single point on a slab, with a search for lower electronic states, 2 runs (96 to 106 atoms): 173 to 449 s each on 16 vCPUs (AMD EPYC, Intel Xeon).", "optB88-vdW single point on a slab, with a search for lower electronic states, 2 runs (96 to 106 atoms): 42 to 166 s each on 16 vCPUs (AMD EPYC, Intel Xeon).", "RPBE single point on a slab, with a search for lower electronic states, 2 runs (96 to 106 atoms): 36 to 89 s each on 16 vCPUs (AMD EPYC, Intel Xeon).", "rev-vdW-DF2 force constants of an adsorbate by finite differences in the DFT code, 2 runs (106 atoms): 582 to 1,196 s each on 16 vCPUs (AMD EPYC, Intel Xeon)."]}